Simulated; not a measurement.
{"formula": "BaAu2Si", "space_group": "Pm", "property": "Bader charges", "method": {"name": "r²SCAN, with Bader's analysis of the density", "program": "our DFT code", "known_error": "In our tests on over 100 crystals, our DFT code's and VASP's mean charges of an element differed by 0.01 e in the median, and by about 0.3 e at most, in perchlorates, where our DFT code's match a calculation with all the electrons."}, "notes": ["A Bader charge is not an oxidation state: in a salt it's usually smaller, and in an alloy it also counts how the atoms share the space.", "Our own script averages the atoms' charges, and gives any maximum of the density on a bond between two like atoms of a non-metal or metalloid to those atoms.", "Electrons between the atoms, as in an electride, count as an atom's unless the density has a maximum there.", "The values leave out spin–orbit coupling."], "values": {"mean_charges_e": {"Ba": 1.42, "Au": -0.95, "Si": 0.47}, "mean_basin_volumes_Å3": {"Ba": 28.6, "Au": 30.5, "Si": 21.6}}, "structure": {"cell": {"a": 4.747, "b": 4.613, "c": 5.092, "beta": 94.24}, "sites": [["Ba", "1a", 0, 0, 0], ["Au", "1a", 0.4838, 0, 0.5206], ["Au", "1b", 0.8225, 0.5, 0.4462], ["Si", "1b", 0.3211, 0.5, 0.5527]], "relaxed_in": "r²SCAN", "starting_structure": "a calculated one from the Alexandria database"}, "ground_state": {"method": "r²SCAN", "program": "our DFT code", "energy_above_hull_meV_per_atom": 73, "magnetic_order": "none"}, "run_times": {"this_property": ["Our DFT code, r²SCAN single point with Bader charges (4 atoms, 1,800 k-points): 38 s on 16 vCPUs (Intel Xeon)."]}}